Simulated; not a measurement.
{"formula": "CsAgBiF6", "space_group": "P1", "property": "effective masses", "method": {"name": "r²SCAN without spin–orbit coupling or phonons, as the bare bands' conductivity masses, averaged over each edge's carriers at 300 K", "program": "The DFT code and BoltzTraP2 26.3.1"}, "notes": ["A carrier's mass is the harmonic mean over directions.", "The distance to the next band is the least at one k-point, among the states within 0.1 eV of the edge.", "Spin–orbit coupling on its heavy atoms can change the masses markedly.", "The moments are held in their order, which a real crystal may have lost at 300 K. Another order, even of nearly the same energy, can halve or double a heavy mass.", "Values are capped at 50 mₑ. A heavier mass is only rough, and the interpolation's noise can make it far too light.", "The remaining notes are on the crystal's structure and ground state.", "r²SCAN can choose the wrong magnetic order, or give one to a crystal that really has none."], "caution": "Some of these results are doubtful; see the notes after them.", "values": {"electron_mass_mₑ": 47, "electron_masses_by_direction_mₑ": {"along [011]": 17, "at 2° from a": "over 50", "at 7° from [01−1]": "over 50"}, "electron_density_of_states_mass_mₑ": 19, "effective_density_of_conduction_states_at_300_K_per_cm3": 2.1e+21, "distance_to_the_next_conduction_band_of_its_spin_eV": 3.51, "hole_mass_mₑ": 40, "hole_masses_by_direction_mₑ": {"at 9° from [011]": 16, "at 10° from [01−1]": "over 50", "at 9° from the normal to the bc plane": "over 50"}, "hole_density_of_states_mass_mₑ": 15, "effective_density_of_valence_states_at_300_K_per_cm3": 1.4e+21, "distance_to_the_next_valence_band_of_its_spin_eV": 0.58}, "structure": {"cell": {"a": 4.538, "b": 6.076, "c": 6.71, "alpha": 115.2, "beta": 92.13, "gamma": 89.22}, "sites": [["Cs", "1a", 0, 0, 0], ["Ag", "1a", 0.6434, 0.3224, 0.6707], ["Bi", "1a", 0.5581, 0.6709, 0.3315], ["F", "1a", 0.4846, 0.3006, 0.2632], ["F", "1a", 0.4777, 0.5996, 0.9618], ["F", "1a", 0.459, 0.0426, 0.7178], ["F", "1a", 0.8105, 0.6002, 0.5931], ["F", "1a", 0.8639, 0.0253, 0.4363], ["F", "1a", 0.9669, 0.5548, 0.1859]], "relaxed_in": "r²SCAN", "starting_structure": "a calculated one from the Alexandria database"}, "ground_state": {"method": "r²SCAN", "program": "dft", "energy_above_hull_meV_per_atom": 81, "magnetic_order": "antiferromagnetic"}, "notes_on_the_results": {"notes": ["Electrons: 16.6 mₑ along [011], 440 at 2° from a and 610 at 7° from [01−1], with a harmonic mean of 46.7. Their density-of-states mass, with all bands and valleys, is 19.0 mₑ. At the edge's own wavevector, the next band of its spin lies 4.29 eV higher. Among the states within 0.1 eV of the edge, that vertical distance falls to about 3.51 eV.", "Holes: 16.3 mₑ at 9° from [011], 120 at 10° from [01−1] and 170 at 9° from the normal to the bc plane, with a harmonic mean of 39.6. Their density-of-states mass, with all bands and valleys, is 14.7 mₑ. At the edge's own wavevector, the next band of its spin lies 0.64 eV lower. Among the states within 0.1 eV of the edge, that vertical distance falls to about 0.58 eV.", "The gap of these bands, 1.26 eV, is well under HSE06's, 2.84, so their edges may be other states than the real ones, or have other shapes.", "The magnetic cell is twice as large as the crystal's primitive cell. That folds the bands, so the next band can be the same one, brought from another wavevector.", "The remaining notes are on the crystal's structure and ground state.", "The crystal's relaxation moved far from the starting structure.", "Without a U, the gap in r²SCAN of a compound with moments on an open d shell can be several times too narrow."], "on_the_method": {"known_error": "We have no test on magnets or on bands as narrow as its electrons' and holes', whose masses depend strongly on the functional, and whose real carriers often hop as small polarons."}}, "run_times": {"this_property": ["r²SCAN single point with band energies, 4 runs (18 atoms, 120 k-points, spin-polarised): from 60 s (bands at 66 k-points) to 3.0 min (bands at 320 k-points) on 16 vCPUs (Intel Xeon), summing to 7.9 min.", "BoltzTraP2, band interpolation and Boltzmann transport (18 atoms, 4 bands, 108 irreducible k-points): 3 s on 4 vCPUs (AMD EPYC).", "Together these used 2.1 vCPU-hours."]}}